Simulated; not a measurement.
{"molecule": "Si(tBu)Cl3", "what": "The cross section and rate for the ionisation of (tert-butyl)trichlorosilane by electrons, with its polarisability, in the gas", "formula": "C4H9Cl3Si", "ligands": {"tBu": "tert-butyl"}, "about": "Each species is calculated as one molecule in vacuum, in its lowest form found. Molecules are chosen to fill series, and some have never been made.", "series": ["The ions of M(tBu)Cl3, in the gas", "The ions of SiCl3X, in the gas", "The ions of Si(tBu)X3, in the gas"], "method": {"structure": "The lowest form found of the neutral, a singlet, from starts that the learned potential OrbMol-v2 proposed. It was relaxed in ωB97X-D3(BJ), in PySCF.", "cross_section": "The binary-encounter-Bethe (BEB) model of Kim and Rudd (Phys. Rev. A 50, 3954), a formula with no fitted constant, on the binding and kinetic energies of Hartree–Fock orbitals from PySCF 2.15.1. Those are in def2-TZVP. The level with the largest share (97%) of the orbital that ωB97X-D3(BJ)'s ion lacks is moved to ωB97M-V's vertical ionisation energy, as is any that lies above that, and the others keep Hartree–Fock's energies, which are often too deep. The rates depend strongly on those levels, so they're rougher than the peak. It's the total over all the ions that a collision gives, but leaves out excitation followed by autoionisation. Orbitals of like energies are listed together. Atoms beyond Ne have that basis uncontracted, and SBKJC core potentials, after Huo and Kim (Chem. Phys. Lett. 319, 576). Ionisation from those cores is left out.", "on_G₀W₀'s_levels": "The same sum, on ωB97X-D3(BJ)'s orbitals in that basis, with their binding energies from PySCF's G₀W₀ (density-fitted, by analytic continuation), and with no level moved. Each estimates a band of the photoelectron spectrum, without spin–orbit coupling, though beyond about 20 eV a real band often breaks up into satellites. Levels that DFT puts deeper than 40 eV only keep DFT's energies, and are marked so. A level's make-up is Löwdin's, in the free atoms' orbitals.", "dipole_and_polarisability": "ωB97M-V without its VV10 term, in PySCF, with all electrons in x2c-TZVPPall and diffuse functions. The polarisability is the electronic part alone, from the dipole in small static fields."}, "checks_against_measurements": ["On 13 measured peak cross sections of main-group molecules (etchants, CO2 and halides of Si, Ga, Ge and Sn), BEB on Hartree–Fock's levels is off by a mean of 1.54 Å² (20.6%), and it misses the limits that were set beforehand (20% in values, 50% in their differences, and 85% of those with the right sign). Its mean signed error is -9.8%, and its largest is 3.71 Å². Its differences between related molecules are 38% off, and 10 of the 11 that are clearly not zero have the right sign. On those 13, BEB on G₀W₀'s levels is off by 22.7%, and misses the limits too. On 7 more (alcohols, oxides of nitrogen and C2H2), which are too few to judge, the two are off by 12.5% and 20.6%, or 16.1% and 19.5% with a rough value for SiMe4.", "The rates, and the cross sections away from the peak, aren't checked.", "On 240 measured photoelectron bands up to 20 eV, of 50 small closed-shell molecules with no metal (matched in order), G₀W₀ is off by a mean of 0.24 eV (1.6%) and at most 1.0 eV, which passes the limit of 3% that was set beforehand. On 58 measured first bands of closed shells, many with heavy atoms, G₀W₀ is off by a mean of 0.15 eV (1.3%) and at most 0.5 eV, which passes the limit of 3% that was set beforehand. Radicals' aren't checked.", "On 16 measured polarisabilities (of hydrides, halides, three metallocenes and OsO4), ωB97M-V is off by a mean of 0.31 Å³ (3.6%), which passes the limit of 6% that was set beforehand, as do its trends. It had no case like this one, so this counts as unchecked."], "vertical_ionisation_energy_eV": {"ωB97M-V": 10.4, "PBE0-D3(BJ)": 10.14, "r²SCAN-D4": 9.93, "B2GP-PLYP-D3(BJ)": 10.39, "CCSD(T)": 10.55}, "Hartree–Fock_orbitals_[binding_eV,kinetic_eV,electrons]": [[11.5, 30.1, 2, "moved to the ionisation energy"], [12.4, 25.2, 2], [12.7, 25.2, 4], [13.2, 33.3, 4], [13.5, 23.3, 4], [14.0, 22.9, 2], [14.4, 28.2, 2], [14.9, 26.4, 4], [15.6, 22.4, 4], [16.7, 25.3, 4], [17.2, 21.7, 2], [18.8, 23.7, 2], [21.5, 29.4, 2], [25.7, 34.6, 4], [29.9, 14.8, 4], [29.9, 32.1, 2], [31.3, 14.3, 2], [305.8, 435.9, 8]], "BEB_cross_section_Å²": {"12 eV": 0.201, "15 eV": 1.76, "20 eV": 6.74, "30 eV": 14.1, "50 eV": 20.3, "70 eV": 21.5, "100 eV": 20.9, "200 eV": 16.4, "500 eV": 9.49, "1000 eV": 5.72}, "its_peak": {"eV": 74, "Å²": 21.6}, "BEB_rate_coefficient_for_Maxwellian_electrons_m³_per_s": {"kT = 2 eV": {"value": 2.6e-16, "with_the_methods'_highest_and_lowest_ionisation_energies": [2.5e-16, 2.9e-16]}, "kT = 3 eV": {"value": 2.8e-15, "with_the_methods'_highest_and_lowest_ionisation_energies": [2.8e-15, 3e-15]}, "kT = 5 eV": {"value": 2.3e-14, "with_the_methods'_highest_and_lowest_ionisation_energies": [2.3e-14, 2.3e-14]}, "kT = 10 eV": {"value": 1.4e-13, "with_the_methods'_highest_and_lowest_ionisation_energies": [1.4e-13, 1.4e-13]}}, "on_G₀W₀'s_levels": {"G₀W₀_levels_[binding_eV,kinetic_eV,electrons,make-up]": [[10.8, 30.6, 2, "47% C 2p, 27% Cl 3p"], [11.7, 25.5, 2, "99% Cl 3p"], [12.0, 25.6, 4, "91% Cl 3p"], [12.3, 33.7, 4, "69% C 2p, 21% H 1s"], [12.7, 23.5, 4, "95% Cl 3p"], [13.1, 23.1, 2, "69% Cl 3p"], [13.6, 28.9, 2, "56% C 2p, 41% H 1s"], [14.0, 27.1, 4, "47% C 2p, 28% H 1s"], [14.7, 22.4, 4, "54% Cl 3p"], [15.6, 25.6, 4, "61% C 2p, 23% H 1s"], [16.0, 22.0, 2, "44% C 2p, 25% Cl 3p"], [17.3, 25.8, 2, "30% Cl 3p, 28% C 2p"], [19.2, 28.1, 2, "31% C 2p, 22% C 2s"], [22.7, 35.5, 4, "48% C 2s, 33% H 1s"], [25.3, 15.0, 4, "85% Cl 3s"], [25.6, 33.2, 2, "57% C 2s"], [26.4, 13.7, 2, "65% Cl 3s"], [279.8, 435.5, 8, "99% C 1s", "DFT's"]], "BEB_cross_section_Å²": {"12 eV": 0.179, "15 eV": 2.65, "20 eV": 8.49, "30 eV": 16.7, "50 eV": 23.2, "70 eV": 24.3, "100 eV": 23.3, "200 eV": 18.1, "500 eV": 10.4, "1000 eV": 6.23}, "its_peak": {"eV": 70, "Å²": 24.3}, "BEB_rate_coefficient_for_Maxwellian_electrons_m³_per_s": {"kT = 2 eV": 3.6e-16, "kT = 3 eV": 3.7e-15, "kT = 5 eV": 2.9e-14, "kT = 10 eV": 1.6e-13}, "agreement": "Its first level, at 10.76 eV, is 3% above ωB97M-V's vertical ionisation energy. Its peak is 13% above that on Hartree–Fock's levels, and its rate at kT = 3 eV is 32% above theirs."}, "in_ωB97M-V": {"dipole_moment_D": 2.19, "mean_polarisability_Å³": 16.8}, "atoms_in_ωB97X-D3(BJ)_Å": "Si 0.000 0.000 0.000; C -2.749 0.173 -0.290; C -1.519 -0.430 -0.988; C -1.646 -1.961 -1.058; C -1.371 0.155 -2.403; H -2.681 1.270 -0.221; H -2.876 -0.226 0.728; H -3.658 -0.073 -0.865; H -0.774 -2.420 -1.549; H -1.748 -2.407 -0.056; H -2.543 -2.232 -1.640; H -2.264 -0.093 -3.001; H -1.273 1.252 -2.381; H -0.492 -0.256 -2.923; Cl 0.241 2.020 0.137; Cl 1.680 -0.772 -0.859; Cl -0.124 -0.741 1.895", "run_times": ["ωB97X-D3(BJ) relaxations of a neutral species, with its vibrations, and its single points in four functionals and with spin–orbit coupling, and its ions at that structure, its Hartree–Fock orbitals and its dipole in small fields, in PySCF (17 atoms): 774 s on 8 vCPUs (AMD EPYC).", "ωB97X-D3(BJ) single points of a neutral and its cation, with the neutral's Hartree–Fock orbitals and G0W0 levels, in PySCF (17 atoms): 171 s on 8 vCPUs (AMD EPYC)."]}